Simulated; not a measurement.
{"formula": "MnCo", "space_group": "Pmm2", "property": "Bader charges", "method": {"name": "r²SCAN, with Bader's analysis of the density", "program": "our DFT code", "known_error": "In our tests on over 100 crystals, our DFT code's and VASP's mean charges of an element differed by 0.01 e in the median, and by about 0.3 e at most, in perchlorates, where our DFT code's match a calculation with all the electrons."}, "notes": ["A Bader charge is not an oxidation state: in a salt it's usually smaller, and in an alloy it also counts how the atoms share the space.", "Our own script averages the atoms' charges, and gives any maximum of the density on a bond between two like atoms of a non-metal or metalloid to those atoms.", "Electrons between the atoms, as in an electride, count as an atom's unless the density has a maximum there.", "The remaining notes are on the crystal's structure and ground state.", "r²SCAN puts the magnetic metals Cr, Fe and Co too low in energy beside many of their compounds, so one that has been made can seem unstable, most of all where that element is among its competing phases.", "r²SCAN can give a metal moments that are too large, or that the real one lacks, and can choose the wrong order.", "r²SCAN's large moments on Mn made several metals' volumes over 5% too large in our tests."], "caution": "The crystal's structure or ground state is in some doubt; see the notes after the results.", "values": {"mean_charges_e": {"Mn": 0.29, "Co": -0.29}, "mean_basin_volumes_Å3": {"Mn": 11.9, "Co": 12.9}}, "structure": {"cell": {"a": 4.131, "b": 5.015, "c": 4.795}, "sites": [["Mn", "1a", 0, 0, 0], ["Mn", "1b", 0, 0.5, 0.0287], ["Mn", "2g", 0, 0.2489, 0.5168], ["Co", "1c", 0.5, 0, 0.2915], ["Co", "1d", 0.5, 0.5, 0.3183], ["Co", "2h", 0.5, 0.267, 0.809]], "relaxed_in": "r²SCAN", "starting_structure": "a calculated one from the Open Quantum Materials Database"}, "ground_state": {"method": "r²SCAN", "program": "our DFT code", "energy_above_hull_meV_per_atom": 294, "magnetic_order": "ferrimagnetic"}, "notes_on_the_results": {"notes": ["The remaining notes are on the crystal's structure and ground state.", "The crystal's relaxation began in space group P-6m2 with 2 atoms in the primitive cell, and didn't keep that symmetry.", "Another structure of this formula, one from the Materials Project in space group Pm-3m, lies 223 meV per atom below the crystal."]}, "run_times": {"this_property": ["Our DFT code, r²SCAN single point with Bader charges (8 atoms, 2,592 k-points, spin-polarised): 3.1 min on 16 vCPUs (AMD EPYC)."]}}